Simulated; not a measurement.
{"formula": "Rb2SnBr6", "space_group": "Fm-3m", "property": "relaxed structure and ground state", "method": {"name": "LDA", "program": "dft", "in_general": "The crystal is relaxed with density functional theory in a plane-wave PAW code, using LDA, the local density approximation, with spin. DFT starts from a learned potential's guess (PET-MAD or PET-OMat) where that lies near the starting structure, and from the starting structure too where the guess goes far. A few collinear magnetic orders are tried wherever a moment survives, and the relaxation keeps the starting symmetry unless such an order lowers it. All this is at 0 K, for perfectly ordered crystals, without zero-point energy, spin–orbit coupling, a Hubbard U or long-range dispersion forces.", "caveats": ["Its PAW files were made for PBE, and in tests two programs' LDA formation energies typically differed by 0.01 eV per atom, and by 0.02 in oxides."]}, "structure": {"cell": {"a": 10.328}, "sites": [["Rb", "8c", 0.25, 0.25, 0.25], ["Sn", "4a", 0, 0, 0], ["Br", "24e", 0.2511, 0, 0]], "relaxed_in": "LDA", "starting_structure": "a calculated one from the Materials Project", "before_relaxation": {"space_group": "Fm-3m", "cell": {"a": 10.782}, "sites": [["Rb", "8c", 0.25, 0.25, 0.25], ["Sn", "4a", 0, 0, 0], ["Br", "24e", 0.2432, 0, 0]]}}, "values": {"volume_Å3_per_atom": 30.61, "density_g_per_cm3": 4.64, "formation_energy_eV_per_atom": -1.207, "band_gap_eV": 0.8, "least_direct_gap_eV": 0.8, "magnetic_order": "none"}, "notes_on_the_results": {"notes": ["Relaxed Rb₂SnBr₆: space group Fm-3m, 9 atoms in the primitive cell, 30.61 Å³ per atom, 4.64 g/cm³", "Neighbours: Rb has 12 Br at 3.65 Å [RbBr₁₂ cuboctahedron]. Sn has 6 Br at 2.59 Å [SnBr₆ octahedron]. Br has 1 Sn at 2.59 Å and 4 Rb at 3.65 Å.", "Formation energy: −1.207 eV per atom, from bcc Rb (space group Im-3m), white Sn (space group I4_1/amd; LDA puts this form 18 meV per atom lower than grey Sn) and solid Br₂ (space group Cmce).", "Magnetism: no moments survive from a start with parallel spins.", "Band gap (LDA): 0.80 eV, direct, at Γ."]}, "run_times": {"this_calculation": ["LDA single point, 2 runs (9 atoms): 6 s (3×3×3 k-mesh, spin-polarised) and 6 s (5×5×5 k-mesh) on 4 vCPUs (AMD EPYC).", "LDA relaxation, 2 runs (9 atoms): 4 s (3×3×3 k-mesh, 5 steps) and 5 s (4×4×4 k-mesh, 4 steps) on 4 vCPUs (AMD EPYC).", "LDA single point with band energies, 2 runs (9 atoms, 5×5×5 k-mesh): 5 s (bands at 32 k-points) and 5 s (bands at 2 k-points) on 4 vCPUs (AMD EPYC).", "Together these used 2.1 vCPU-minutes."]}}